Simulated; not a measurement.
{"formula": "AgICl5", "space_group": "P-1", "property": "orbital make-up of the electronic states", "method": {"name": "r²SCAN+rVV10, with Löwdin's projections of the states", "program": "our DFT code", "known_error": "In our tests on 61 crystals, our DFT code and VASP agreed within 0.05 eV on a centre and 1 point on a share nine times in ten, but another choice of orbitals often changes a share by 10 to 60% of itself, and typically moves a centre by 0.1 eV, or by 0.3 for an early metal's d and 0.7 for a metal's p."}, "notes": ["Our DFT code projects the states on free atoms' orbitals, made orthogonal by Löwdin's method, and our own script averages over energy, so counts and shares are approximate.", "A shell's centre is the mean energy of the middle 80% of its filled states, over all its element's atoms, and its marks are the means around their 10% and 90% points. Its count includes its share of the bonds, so a formally empty shell has one too.", "Energies are from the valence-band top, and states are counted down to −12 eV, or −17 for I 5p and Cl 3p. A shell may have gaps between its marks, so its centre is a mean and needn't be a level. Weight in a distant band can pull a mark far out, and the centre too.", "The shares of the highest filled and the lowest empty state are means over any states that are degenerate with them. Those within 0.3 eV can differ, since a flatter band nearby can outweigh that state.", "The rest of the states lies in shells that aren't named, such as most elements' outer s, or in no orbital, as between the atoms. Most metals' empty p shells aren't projected on, so their neighbours' counts and shares take in part of that weight.", "These states are calculated without spin–orbit coupling, which would split I 5p.", "The remaining notes are on the crystal's structure and ground state.", "r²SCAN+rVV10 can choose the wrong magnetic order, or give one to a crystal that really has none."], "caution": "The crystal's structure or ground state is in some doubt; see the notes after the results.", "structure": {"cell": {"a": 7.455, "b": 8.23, "c": 8.119, "alpha": 66.92, "beta": 82.19, "gamma": 106.83}, "sites": [["Ag", "1a", 0, 0, 0], ["Ag", "1g", 0, 0.5, 0.5], ["I", "2i", 0.2757, 0.5485, 0.875], ["Cl", "2i", 0.0365, 0.8265, 0.3039], ["Cl", "2i", 0.2082, 0.4347, 0.2162], ["Cl", "2i", 0.2553, 0.8534, 0.8191], ["Cl", "2i", 0.3363, 0.6407, 0.5237], ["Cl", "2i", 0.3259, 0.2286, 0.9253]], "relaxed_in": "r²SCAN+rVV10", "starting_structure": "a calculated one from the Alexandria database"}, "values": {"filled_shells": {"Ag 4d": {"electrons_per_atom": 9.5, "centre_eV": -3.53, "lower_mark_eV": -5.0, "upper_mark_eV": -1.5}, "I 5p": {"electrons_per_atom": 4.0, "centre_eV": null, "lower_mark_eV": null, "upper_mark_eV": -0.8}, "Cl 3p": {"electrons_per_atom": 5.4, "centre_eV": -2.43, "lower_mark_eV": -5.2, "upper_mark_eV": -1.0}}, "shares_within_0.3_eV_of_the_valence_band_top_percent": {"Cl 3p": 65, "Ag 4d": 25, "I 5p": 8, "the rest": 2}, "shares_within_0.3_eV_of_the_conduction_band_bottom_percent": {"Cl 3p": 62, "Ag 4d": 33, "I 5p": 3, "the rest": 3}, "shares_of_the_highest_filled_state_percent": {"Cl 3p": 68, "Ag 4d": 25, "I 5p": 5, "the rest": 2}, "shares_of_the_lowest_empty_state_percent": {"Cl 3p": 60, "Ag 4d": 34, "I 5p": 3, "the rest": 2}}, "ground_state": {"method": "r²SCAN+rVV10", "program": "our DFT code", "energy_above_hull_meV_per_atom": 40, "magnetic_order": "ferrimagnetic"}, "notes_on_the_results": {"notes": ["Part of I 5p lies far down, among the s bands, which pull its lower mark down to −9.4 eV, and can pull its centre too, which comes out at −4.18 eV, so neither is given as a value.", "The remaining notes are on the crystal's structure and ground state.", "The crystal's relaxation moved far from the starting structure.", "In r²SCAN+rVV10, a gap as narrow as this crystal's is often half the real one, or less."]}, "run_times": {"this_property": ["Our DFT code, r²SCAN+rVV10 single point with density of states (14 atoms, 80 k-points, 8×8×8 k-mesh for the density of states, spin-polarised): 4.0 min on 16 vCPUs (Intel Xeon)."]}}